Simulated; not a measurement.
{"formula": "MgHf2Pd3", "space_group": "P4/mmm", "property": "optical response and colour of a metal", "method": {"name": "r²SCAN", "program": "dft", "known_error": "In our tests on 21 metals, its reflectance near 633 nm missed the measured one by 4 percentage points in the median, but by 19 to 28 in copper, TiN and AuAl₂, and in an earlier test by 38 in VN."}, "notes": ["The spectrum is that of independent particles, without local fields or spin–orbit coupling. The free electrons' damping isn't calculated, but taken as 0.1 eV. The transitions between bands are smeared by 0.1 eV, and their lifetimes, which would smooth peaks and dips, are left out.", "A reflectance is a flat surface's at normal incidence, and the colour is that of its mirror reflection in daylight. They and ε are means over polarisations. The film is free-standing and has that mean ε, and the sunlight is AM1.5G. The sphere is far smaller than the wavelength, and a value for a range is a mean over photon energy.", "The lowest plasmon is taken as the first energy at which ε₁ rises through zero with an ε₂ under 2, or under 5 if that zero is sharp. The strongest peak of energy loss can lie far higher. Over 8 eV ε₁ often grazes zero, so the plasmon can be many eV wide, and another zero could have counted. Its energy hasn't been tested against measurement."], "values": {"unscreened_plasma_energy_of_free_electrons_eV": 5.27, "least_unscreened_plasma_energy_over_polarisations_eV": 4.3, "polarisation_of_plasmon_and_onset": "across c", "lowest_plasmon_eV": 12.17, "interband_onset_eV": null, "reflectance_percent": {"450 nm": 30, "550 nm": 49, "633 nm": 64, "650 nm": 66}, "permittivity_at_633_nm": {"ε1": -7.3, "ε2": 8.5}, "interband_ε2": {"0.5 eV": 92, "0.75 eV": 44, "1 eV": 23, "1.25 eV": 14, "1.5 eV": 12, "2 eV": 7.7, "3 eV": 5.8, "5 eV": 11}, "plasmonic_quality_−ε1/ε2_at_633_nm": 0.87, "colour_CIELAB": {"L*": 76, "a*": 7, "b*": 23, "C*": 24}, "sunlight_absorbed_by_an_opaque_piece_percent": 37, "daylight_through_a_10_nm_film_percent": 50, "width_of_hyperbolic_range_eV": 0.0, "absorption_of_a_small_sphere_in_water_um2_per_um3": {"400 to 700 nm": 30, "700 to 1350 nm": 5.5}, "mean_interband_ε2_from_800_to_2500_nm": 31}, "structure": {"cell": {"a": 3.269, "c": 9.897}, "sites": [["Mg", "1a", 0, 0, 0], ["Hf", "2g", 0, 0, 0.3266], ["Pd", "1d", 0.5, 0.5, 0.5], ["Pd", "2h", 0.5, 0.5, 0.1682]], "relaxed_in": "r²SCAN", "starting_structure": "a calculated one from the Alexandria database"}, "ground_state": {"method": "r²SCAN", "program": "dft", "energy_above_hull_meV_per_atom": 40, "magnetic_order": "none"}, "notes_on_the_results": {"notes": ["The free electrons' plasma energy is 5.27 eV (5.7 across c and 4.3 along c). The plasmon is given for light polarised across c, where the crystal conducts best. That polarisation's ε₁ first rises through zero at 2.57 eV, but with an ε₂ of 7.0 that is too damped to count as a plasmon. The lowest zero that is sharp, or has little loss, is the plasmon at 12.17 eV.", "Up to 8 eV, the mean ε₂ of the transitions between bands has a local peak of 11 at 4.6 eV. For light polarised across c, the ε₂ of the transitions between bands is already over 1 at 0.3 eV, the lowest energy that is looked at, so no onset is given. A clear window, in which it stays under 1 just above the plasmon, is looked for only where the plasmon lies under 5 eV.", "At 633 nm, by axis, ε is −6.6 + 10i across c and −8.9 + 5.2i along c. Depending on the polarisation, it reflects 60% across c and 74% along c, a contrast of 15 points by the unrounded values.", "Between 0.5 and 5 eV, a small sphere of it in water absorbs with its most prominent peak at 2.25 eV, where its cross-section for each volume is 41 μm² per μm³ and ε is −3.6 + 3.9i for the polarisation that absorbs most. The sphere's plasmon needs ε₁ near −3.5 and a small ε₂.", "From 4.86 eV to 5.48 eV, ε₁ is negative for one polarisation and positive for another. But to count as hyperbolic it has to be larger in size than ε₂ in both, and no such range is 0.05 eV wide. Within that stretch it comes nearest at 5.24 eV, where ε is −1.6 + 8.8i across c and 2.5 + 11i along c."]}, "run_times": {"this_property": ["r²SCAN single point with independent-particle optics (6 atoms, 588 k-points, 147-point k-mesh for the optics, 117 bands, k·p interpolation between the k-points): 32 s on 4 vCPUs (AMD EPYC)."]}}